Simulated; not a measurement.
{"formula": "Rb2CoMnCl6", "space_group": "R-3m", "property": "effective masses", "method": {"name": "r²SCAN+U without spin–orbit coupling or phonons, as the bare bands' conductivity masses, averaged over each edge's carriers at 300 K", "program": "The DFT code and BoltzTraP2 26.3.1"}, "notes": ["A carrier's mass is the harmonic mean over directions.", "The distance to the next band is the least at one k-point, among the states within 0.1 eV of the edge.", "A density-of-states mass is that of one band with both spins which would hold as many carriers.", "The moments are held in their order, which a real crystal may have lost at 300 K. Another order, even of nearly the same energy, can halve or double a heavy mass.", "Values are capped at 50 mₑ. A heavier mass is only rough, and the interpolation's noise can make it far too light.", "These masses can depend strongly on the U, and with the same U two codes differed by a quarter in one of our tests. Real carriers in such a crystal may hop as small polarons, which are left out.", "Coordinates of k are in the reciprocal axes of the conventional cell.", "The remaining notes are on the crystal's structure and ground state.", "In our tests on five chlorides and bromides, the gap in r²SCAN with a U was up to 1.5 eV too narrow.", "r²SCAN+U can choose the wrong magnetic order, or give one to a crystal that really has none.", "With a U, an order of the d orbitals can distort a crystal far more than it really does."], "caution": "Some of these results are doubtful; see the notes after them.", "structure": {"cell": {"a": 7.066, "c": 17.243}, "sites": [["Rb", "6c", 0, 0, 0.2499], ["Co", "3a", 0, 0, 0], ["Mn", "3b", 0, 0, 0.5], ["Cl", "18h", 0.1648, 0.8352, 0.0819]], "relaxed_in": "r²SCAN+U (U = 2.3 eV on Co and 1.7 eV on Mn)", "starting_structure": "a calculated one from the Open Quantum Materials Database"}, "values": {"electron_mass_mₑ": 25, "electron_masses_by_direction_mₑ": {"in the ab plane": 19, "along c": "over 50"}, "electron_density_of_states_mass_mₑ": 9.4, "effective_density_of_conduction_states_at_300_K_per_cm3": 7.2e+20, "conduction_bottom_at": "Γ", "distance_to_the_next_conduction_band_of_its_spin_eV": 0.06, "distance_to_the_conduction_bottom_of_the_other_spin_eV": 1.48, "hole_mass_mₑ": 6.2, "hole_masses_by_direction_mₑ": {"in the ab plane": 8.6, "along c": 4.0}, "hole_density_of_states_mass_mₑ": 9.6, "effective_density_of_valence_states_at_300_K_per_cm3": 7.5e+20, "valence_top_at": "zone-boundary point k = (0.5, 0, 0.5)", "distance_to_the_next_valence_band_of_its_spin_eV": 0.0, "distance_to_the_valence_top_of_the_other_spin_eV": 0.29}, "ground_state": {"method": "r²SCAN+U", "program": "dft", "energy_above_hull_meV_per_atom": 8, "magnetic_order": "ferrimagnetic"}, "notes_on_the_results": {"notes": ["Electrons, whose edge lies at Γ: 18.8 mₑ in the ab plane and 66 along c, with a harmonic mean of 24.7. Their density-of-states mass, that of one band with both spins which would hold as many carriers as all their valleys do, is 9.40 mₑ. At the edge's own wavevector, the next band of its spin lies 0.98 eV higher. Among the states within 0.1 eV of the edge, that vertical distance falls to about 0.06 eV. The other spin's edge lies about 1.48 eV higher.", "The remaining notes are on the crystal's structure and ground state.", "The crystal's structure is within 0.1 Å of space group Fm-3m.", "The crystal's relaxation began in space group Fm-3m with 10 atoms in the primitive cell, and didn't keep that symmetry."], "on_the_method": {"known_error": "We have no test on magnets or on bands as narrow as its electrons' and holes', whose masses depend strongly on the functional and the U, and whose real carriers often hop as small polarons."}}, "run_times": {"this_property": ["r²SCAN+U single point with band energies, 6 runs (10 atoms, 196 k-points, spin-polarised): from 10 s (bands at 32 k-points) to 52 s (bands at 254 k-points) on 16 vCPUs (Intel Xeon), summing to 3.1 min.", "r²SCAN+U single point with band energies (10 atoms, 196 k-points, bands at 1 k-point, spin-polarised): 23 s on 4 vCPUs (Intel Xeon).", "BoltzTraP2, band interpolation and Boltzmann transport (10 atoms, 10 bands, 523 irreducible k-points): 15 s on 4 vCPUs (AMD EPYC).", "Together these used 52 vCPU-minutes."]}}